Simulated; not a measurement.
{"formula": "RbGdP4O12", "space_group": "P2_1/c", "property": "refractive index and optical absorption", "method": {"name": "r²SCAN by independent particles, moved to HSE06's gap, without excitons, local fields, phonons or spin–orbit coupling", "program": "dft", "known_error": "We have no test on magnets, and in our tests on 54 other crystals with direct gaps over 1.2 eV, it missed the refractive index measured below the gap by 3% on average."}, "notes": ["In a magnet one shift for all transitions is crude, and those within an ion's own shell, which colour many such crystals, are missing. r²SCAN misplaces the f levels of Gd, so the transitions from or to them are unreliable.", "The onsets share the error of HSE06's gap. In our tests on 19 crystals other than halides to which it gave over 6 eV, HSE06 missed the measured gap, mostly an edge of absorption, by 0.65 eV on average, and was usually too narrow.", "Coordinates of k are in the reciprocal axes of the conventional cell.", "The remaining notes are on the crystal's structure and ground state.", "The gap in r²SCAN is typically 20 to 30% too narrow, by our tests.", "r²SCAN can choose the wrong magnetic order, or give one to a crystal that really has none."], "caution": "The crystal's structure or ground state is in some doubt; see the notes after the results.", "structure": {"cell": {"a": 10.383, "b": 8.962, "c": 12.834, "beta": 124.71}, "sites": [["Rb", "4e", 0.2387, 0.0664, 0.0434], ["Gd", "4e", 0.3159, 0.7273, 0.8167], ["P", "4e", 0.0246, 0.0253, 0.2768], ["P", "4e", 0.1979, 0.6068, 0.0225], ["P", "4e", 0.3228, 0.172, 0.363], ["P", "4e", 0.3864, 0.0941, 0.7408], ["O", "4e", 0.0382, 0.5462, 0.8979], ["O", "4e", 0.0694, 0.5853, 0.7156], ["O", "4e", 0.1334, 0.5937, 0.3043], ["O", "4e", 0.154, 0.1558, 0.3401], ["O", "4e", 0.1614, 0.7092, 0.0938], ["O", "4e", 0.2647, 0.0496, 0.5958], ["O", "4e", 0.2761, 0.208, 0.7534], ["O", "4e", 0.2997, 0.6618, 0.9838], ["O", "4e", 0.3675, 0.0317, 0.3293], ["O", "4e", 0.4244, 0.5378, 0.3241], ["O", "4e", 0.4267, 0.2422, 0.4897], ["O", "4e", 0.482, 0.6798, 0.745]], "relaxed_in": "r²SCAN", "starting_structure": "a measured one from the Crystallography Open Database"}, "values": {"refractive_index_at_long_wavelengths": 1.58, "electronic_permittivity": 2.51, "refractive_index_at_589_nm": 1.59, "birefringence_at_long_wavelengths": 0.009, "birefringence_at_589_nm": 0.009, "abbe_number": 91, "onset_of_direct_absorption_at_1_per_μm_eV": 7.51, "onset_above_band_gap_eV": 0.01, "onset_of_direct_absorption_at_10_per_μm_eV": 9.26, "direct_absorption_at_589_nm_per_μm": 0, "efficiency_of_an_ideal_solar_cell_0.5_μm_thick_by_direct_absorption_percent": 0.0}, "ground_state": {"method": "r²SCAN", "program": "dft", "energy_above_hull_meV_per_atom": 0, "magnetic_order": "ferromagnetic", "kind_of_order_is_decided_in_this_method": false}, "notes_on_the_results": {"notes": ["Every transition is moved up by 2.12 eV, which makes the least direct gap 7.51 eV, as in HSE06. That is also its band gap, to within 0.02 eV.", "The transition across r²SCAN's least direct gap, at a point near k = (0.2, 0.22, −0.57), is weak: its Kane energy 2|p|²/m is 0.05 eV, as a mean over polarisations. Several states lie at each end, and the Kane energy is summed over those at one end. The first transition at that point whose mean Kane energy is 1 eV or more lies 2.36 eV higher.", "Some polarisation reaches 1 per μm at 7.51 eV, and at 7.61 eV all of them do, a spread of 0.09 eV. The first polarisation lies at 25° from c and the last at 56° from c, 81° apart.", "Up to 15 eV, the mean ε₂, smoothed by 0.1 eV, has a peak of 3.2 at 12.3 eV.", "The remaining notes are on the crystal's structure and ground state.", "The magnetic order is undecided, since the lowest states are too close to rank with confidence."]}, "run_times": {"this_property": ["HSE06 single point with band energies (72 atoms, 6 k-points, bands at 8 k-points, spin-polarised): 2.0 min on 32 vCPUs (AMD EPYC).", "r²SCAN single point with independent-particle optics (72 atoms, 48 k-points, 511 bands, k·p interpolation between the k-points, spin-polarised): 4.7 min on 16 vCPUs (AMD EPYC).", "r²SCAN single point with independent-particle optics (72 atoms, 48 k-points, 1 k-point for the optics, 181 empty bands, spin-polarised): 5.9 min on 16 vCPUs (AMD EPYC).", "Together these used 3.9 vCPU-hours."]}}